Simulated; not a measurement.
{"subject": "Diffusion of the Hf vacancy, at charge -4, along the (101) twin boundary of HfO2 (monoclinic)", "series": ["Vacancies, alone or with a guest, diffusing along the (101) twin boundary of HfO2 (monoclinic), in which the moving element or its charge changes", "Diffusion of the Hf vacancy, at charge -4, along grain boundaries of HfO2 (monoclinic), in which the boundary changes"], "method": "Plane-wave PAW r²SCAN, at a cutoff of 540 eV, with no spin–orbit coupling, zero-point energy, tunnelling or entropy. The periodic cell has 240 sites and one defect, 9.5 Å from its images. Its size is fixed, as are the atoms at its second boundary, 16.9 Å away. The perfect crystal's cell has 240 sites, and meshes that are about as dense. A learned potential proposed the defect's forms and the hops between them, some of several atoms at once, within about 4.5 Å of the boundary. An optimiser of ours then relaxed on r²SCAN's forces the forms that might be lowest, and the forms and saddles of the lowest routes, aiming at 0.03 eV/Å, on 2 k-points and with a Gaussian smearing of 0.01 eV. Those runs had no spin. Hops in which atoms pass from site to site in a ring round the cell were left out. Each relaxed hop was traced from end to end, in steps that move no atom by more than about 0.7 Å, so a short one may have no points but its ends and its top. No frequencies were calculated. Each energy is a single point on 2 k-points, with a search for lower electronic states, extrapolated from a smearing of 0.01 eV. In the hybrids that search is the program's lighter one. The other methods are such single points on r²SCAN's deciding structures, on 2 k-points, scaled to their own volume of HfO2: HSE06 (510 eV, lengths × 1), DD-PBE0 (510 eV, lengths × 1.001) and PBEsol (510 eV, lengths × 0.9974). Lengths, charges and moments are r²SCAN's. DD-PBE0 is a dielectric-dependent hybrid, whose share of exact exchange, 0.22, is one over r²SCAN's electronic permittivity of the host. The cell's charge is fixed, on a uniform background, with no correction for its images. Levels are means over the k-points, counted from the perfect crystal's valence edge. One with little share near the defect is the host's. The cell's charge bends the bands, and so shifts them by tenths of an eV or more. A route is a chain of hops that carries the defect on without end, at least partly along the named direction, and its migration barrier is its highest point over that defect's lowest form. Of the host's atoms only Hf was sent from site to site, so forms and routes with antisites weren't sought, though any that turned up count. They could raise or lower the barrier. The clean boundary has the crystal's composition, and a strongly bound defect may mean that a real one doesn't. Each migration barrier counts from the lowest state in its own cell, so where the boundary binds the mover it can have a higher one than the crystal and still carry more.", "known_errors": "In random cases with a gap, a second search, twice as hard and on another potential, changed the easiest direction's value by 0.14 eV on average (10% of the mean value), and by over 0.1 eV in 2 of 12, and the other direction's by 0.05 eV on average (3% of the mean value), and by over 0.1 eV in 1 of 10. In tests, mostly of metals' grain boundaries, a new search in a cell of about twice the area changed the easiest direction's value by 0.15 eV on average (8% of the mean value), and by over 0.1 eV in 7 of 12, and the other direction's by 0.13 eV on average (6% of the mean value), and by over 0.1 eV in 3 of 11. One ordered boundary or interface at 0 K isn't a real one, which is more disordered and has many routes.", "lab_check": "This sort missed its lab check, of migration barriers in oxides. The mean error of r²SCAN was 2.69 eV for 6 measured activation energies, none in HfO₂ (75% of their size, with all of ours too low). Differences between movers in one oxide were off by 2.33 eV, or 166% of their measured size. A measured one can include the cost of forming the defect, which a migration barrier doesn't.", "clean_boundary": {"method": "r²SCAN", "crystal": "monoclinic", "disorientation_deg": 180.0, "energy_J_m2": 0.624, "excess_volume_A": 0.1, "roomiest_hole_radius_A": 2.08, "roomiest_hole_radius_in_the_bulk_A": 2.03, "repeat_in_coincidence_cells": 1, "found_by": "A search of 1,187 trials on interatomic potentials, ranked by the learned PET-MAD, varied the grains' slide, the boundary's number of atoms and its repeat, at the crystal's composition. r²SCAN relaxed the lowest candidates, and this is the lowest of those that ended soundly, or the simplest that ties with it."}, "gap_of_the_perfect_crystal_eV": {"r²SCAN": 4.59, "HSE06": 5.68, "DD-PBE0": 6.15, "PBEsol": 4.0}, "in_the_perfect_crystal": [{"defect": "the Hf vacancy", "searched": {"PET-MAD": {"starts": 5, "forms": 8, "paths": 103}, "r²SCAN": {"forms": 8, "paths": 3, "further_tops_looked_at": 1}}, "forms": [{"form": "A", "emptiest_Hf_site_before_it_was_emptied": {"neighbours_A": {"O": [2.04, 2.05, 2.14, 2.14, 2.16, 2.24, 2.25]}, "next_atom_beyond_those_A": 3.31, "Voronoi_volume_A3": 9.2}, "nearest_atom_to_that_site_now_A": 2.14, "levels": {"r²SCAN": {"highest_filled": {"eV": 0.33, "share_near_the_defect": 0.71}, "lowest_empty": {"eV": 4.63, "share_near_the_defect": 0.01}}, "HSE06": {"highest_filled": {"eV": 0.35, "share_near_the_defect": 0.71}, "lowest_empty": {"eV": 5.72, "share_near_the_defect": 0.01}}}, "over_the_lowest_form_eV": {"r²SCAN": 0.0}}, {"form": "B", "emptiest_Hf_site_before_it_was_emptied": {"neighbours_A": {"O": [2.04, 2.05, 2.14, 2.14, 2.16, 2.24, 2.25]}, "next_atom_beyond_those_A": 3.31, "Voronoi_volume_A3": 9.2}, "nearest_atom_to_that_site_now_A": 2.19, "host_atoms_well_off_their_sites": 1, "levels": {"r²SCAN": {"highest_filled": {"eV": 0.07, "share_near_the_defect": 0.35}, "lowest_empty": {"eV": 4.64, "share_near_the_defect": 0.02}}}, "over_the_lowest_form_eV": {"r²SCAN": 1.12}}, {"form": "C", "emptiest_Hf_site_before_it_was_emptied": {"neighbours_A": {"O": [2.04, 2.05, 2.14, 2.14, 2.16, 2.24, 2.25]}, "next_atom_beyond_those_A": 3.31, "Voronoi_volume_A3": 9.2}, "nearest_atom_to_that_site_now_A": 2.08, "host_atoms_well_off_their_sites": 1, "levels": {"r²SCAN": {"highest_filled": {"eV": 0.25, "share_near_the_defect": 0.54}, "lowest_empty": {"eV": 4.61, "share_near_the_defect": 0.02}}}, "over_the_lowest_form_eV": {"r²SCAN": 1.18}}, {"form": "D", "emptiest_Hf_site_before_it_was_emptied": {"neighbours_A": {"O": [2.04, 2.05, 2.14, 2.14, 2.16, 2.24, 2.25]}, "next_atom_beyond_those_A": 3.31, "Voronoi_volume_A3": 9.2}, "nearest_atom_to_that_site_now_A": 2.12, "host_atoms_well_off_their_sites": 1, "levels": {"r²SCAN": {"highest_filled": {"eV": 0.2, "share_near_the_defect": 0.62}, "lowest_empty": {"eV": 4.63, "share_near_the_defect": 0.01}}}, "over_the_lowest_form_eV": {"r²SCAN": 1.72}}, {"form": "E", "emptiest_Hf_site_before_it_was_emptied": {"neighbours_A": {"O": [2.04, 2.05, 2.14, 2.14, 2.16, 2.24, 2.25]}, "next_atom_beyond_those_A": 3.31, "Voronoi_volume_A3": 9.2}, "nearest_atom_to_that_site_now_A": 2.16, "host_atoms_well_off_their_sites": 1, "levels": {"r²SCAN": {"highest_filled": {"eV": 0.35, "share_near_the_defect": 0.68}, "lowest_empty": {"eV": 4.62, "share_near_the_defect": 0.02}}}, "over_the_lowest_form_eV": {"r²SCAN": 2.38}}, {"form": "F", "emptiest_Hf_site_before_it_was_emptied": {"neighbours_A": {"O": [2.04, 2.05, 2.14, 2.14, 2.16, 2.24, 2.25]}, "next_atom_beyond_those_A": 3.31, "Voronoi_volume_A3": 9.2}, "nearest_atom_to_that_site_now_A": 2.03, "host_atoms_well_off_their_sites": 1, "levels": {"r²SCAN": {"highest_filled": {"eV": 0.19, "share_near_the_defect": 0.1}, "lowest_empty": {"eV": 4.63, "share_near_the_defect": 0.01}}}, "over_the_lowest_form_eV": {"r²SCAN": 3.02}}, {"form": "G", "emptiest_Hf_site_before_it_was_emptied": {"neighbours_A": {"O": [2.04, 2.05, 2.14, 2.14, 2.16, 2.24, 2.25]}, "next_atom_beyond_those_A": 3.31, "Voronoi_volume_A3": 9.2}, "nearest_atom_to_that_site_now_A": 2.08, "host_atoms_well_off_their_sites": 1, "levels": {"r²SCAN": {"highest_filled": {"eV": 0.31, "share_near_the_defect": 0.05}, "lowest_empty": {"eV": 4.63, "share_near_the_defect": 0.02}}}, "over_the_lowest_form_eV": {"r²SCAN": 4.44}}], "main_hops": [{"hop": 1, "between_forms": ["A", "B"], "atoms_that_move_A": [["Hf", 1.56]], "Hf_at_the_top": {"neighbours_A": {"O": [1.95, 1.98, 2.03, 2.13, 2.37]}, "next_atom_beyond_those_A": 2.69, "Voronoi_volume_A3": 10.4, "Bader_charge_e": 2.69}, "levels": {"r²SCAN": {"highest_filled": {"eV": 0.3, "share_near_the_defect": 0.73}, "lowest_empty": {"eV": 4.64, "share_near_the_defect": 0.02}}}, "top_over_its_two_ends_eV": {"r²SCAN": [1.86, 0.74]}, "top_over_the_lowest_form_eV": {"r²SCAN": 1.86}}, {"hop": 2, "between_forms": ["B", "B"], "atoms_that_move_A": [["Hf", 1.63]], "Hf_at_the_top": {"neighbours_A": {"O": [1.99, 1.99, 2.02, 2.02, 2.36, 2.36]}, "next_atom_beyond_those_A": 3.07, "Voronoi_volume_A3": 9.7, "Bader_charge_e": 2.67}, "levels": {"r²SCAN": {"highest_filled": {"eV": 0.11, "share_near_the_defect": 0.43}, "lowest_empty": {"eV": 4.63, "share_near_the_defect": 0.08}}}, "top_over_its_two_ends_eV": {"r²SCAN": [0.79, 0.79]}, "top_over_the_lowest_form_eV": {"r²SCAN": 1.91}}, {"hop": 3, "between_forms": ["A", "A"], "atoms_that_move_A": [["Hf", 2.9]], "Hf_at_the_top": {"neighbours_A": {"O": [1.86, 1.92, 2.0, 2.33]}, "next_atom_beyond_those_A": 2.75, "Voronoi_volume_A3": 11.4, "Bader_charge_e": 2.65}, "levels": {"r²SCAN": {"highest_filled": {"eV": 0.22, "share_near_the_defect": 0.61}, "lowest_empty": {"eV": 4.64, "share_near_the_defect": 0.01}}, "HSE06": {"highest_filled": {"eV": 0.23, "share_near_the_defect": 0.62}, "lowest_empty": {"eV": 5.73, "share_near_the_defect": 0.01}}}, "top_over_its_two_ends_eV": {"r²SCAN": [2.22, 2.22]}, "top_over_the_lowest_form_eV": {"r²SCAN": 2.22}}], "lowest_route_in_any_direction": {"hops_in_a_repeat": 4, "repeat_A": 5.29, "highest_hop": 3, "migration_barrier_eV": {"r²SCAN": 2.22, "HSE06": 2.23, "DD-PBE0": 2.22, "PBEsol": 2.15}}}], "at_the_boundary": [{"defect": "the Hf vacancy", "searched": {"PET-MAD": {"starts": 25, "forms": 32, "paths": 82}, "r²SCAN": {"forms": 18, "paths": 4, "further_tops_looked_at": 4}}, "forms": [{"form": "A", "emptiest_Hf_site_before_it_was_emptied": {"height_A": 1.63, "neighbours_A": {"O": [2.02, 2.12, 2.14, 2.16, 2.17, 2.18, 2.3]}, "next_atom_beyond_those_A": 3.4, "Voronoi_volume_A3": 9.5}, "nearest_atom_to_that_site_now_A": 1.88, "levels": {"r²SCAN": {"highest_filled": {"eV": 1.05, "share_near_the_defect": 0.74}, "lowest_empty": {"eV": 4.32, "share_near_the_defect": 0.0}}, "HSE06": {"highest_filled": {"eV": 1.13, "share_near_the_defect": 0.73}, "lowest_empty": {"eV": 5.41, "share_near_the_defect": 0.0}}}, "over_the_lowest_form_eV": {"r²SCAN": 0.0}}, {"form": "B", "emptiest_Hf_site_before_it_was_emptied": {"height_A": 1.63, "neighbours_A": {"O": [2.02, 2.12, 2.14, 2.16, 2.17, 2.18, 2.3]}, "next_atom_beyond_those_A": 3.4, "Voronoi_volume_A3": 9.5}, "nearest_atom_to_that_site_now_A": 1.88, "levels": {"r²SCAN": {"highest_filled": {"eV": 1.05, "share_near_the_defect": 0.73}, "lowest_empty": {"eV": 4.32, "share_near_the_defect": 0.0}}, "HSE06": {"highest_filled": {"eV": 1.13, "share_near_the_defect": 0.73}, "lowest_empty": {"eV": 5.41, "share_near_the_defect": 0.0}}}, "over_the_lowest_form_eV": {"r²SCAN": 0.02}}, {"form": "C", "emptiest_Hf_site_before_it_was_emptied": {"height_A": 0.13, "neighbours_A": {"O": [2.05, 2.05, 2.07, 2.1, 2.27, 2.32, 2.39]}, "next_atom_beyond_those_A": 3.29, "Voronoi_volume_A3": 9.7}, "nearest_atom_to_that_site_now_A": 2.12, "levels": {"r²SCAN": {"highest_filled": {"eV": 1.25, "share_near_the_defect": 0.65}, "lowest_empty": {"eV": 4.37, "share_near_the_defect": 0.0}}}, "over_the_lowest_form_eV": {"r²SCAN": 0.45}}, {"form": "D", "emptiest_Hf_site_before_it_was_emptied": {"height_A": 0.13, "neighbours_A": {"O": [2.05, 2.05, 2.07, 2.1, 2.27, 2.32, 2.39]}, "next_atom_beyond_those_A": 3.29, "Voronoi_volume_A3": 9.7}, "nearest_atom_to_that_site_now_A": 2.17, "levels": {"r²SCAN": {"highest_filled": {"eV": 0.92, "share_near_the_defect": 0.66}, "lowest_empty": {"eV": 4.37, "share_near_the_defect": 0.0}}}, "over_the_lowest_form_eV": {"r²SCAN": 0.47}}, {"form": "E", "emptiest_Hf_site_before_it_was_emptied": {"height_A": 3.36, "neighbours_A": {"O": [2.04, 2.1, 2.13, 2.14, 2.15, 2.23, 2.23]}, "next_atom_beyond_those_A": 3.29, "Voronoi_volume_A3": 9.3}, "nearest_atom_to_that_site_now_A": 1.89, "levels": {"r²SCAN": {"highest_filled": {"eV": 1.21, "share_near_the_defect": 0.66}, "lowest_empty": {"eV": 4.24, "share_near_the_defect": 0.0}}}, "over_the_lowest_form_eV": {"r²SCAN": 0.54}}, {"form": "F", "emptiest_Hf_site_before_it_was_emptied": {"height_A": 0.13, "neighbours_A": {"O": [2.05, 2.05, 2.07, 2.1, 2.27, 2.32, 2.39]}, "next_atom_beyond_those_A": 3.29, "Voronoi_volume_A3": 9.7}, "nearest_atom_to_that_site_now_A": 2.17, "levels": {"r²SCAN": {"highest_filled": {"eV": 1.09, "share_near_the_defect": 0.65}, "lowest_empty": {"eV": 4.37, "share_near_the_defect": 0.0}}}, "over_the_lowest_form_eV": {"r²SCAN": 0.56}}, {"form": "G", "emptiest_Hf_site_before_it_was_emptied": {"height_A": 3.45, "neighbours_A": {"O": [2.05, 2.05, 2.13, 2.16, 2.19, 2.21, 2.25]}, "next_atom_beyond_those_A": 3.32, "Voronoi_volume_A3": 9.3}, "nearest_atom_to_that_site_now_A": 2.12, "levels": {"r²SCAN": {"highest_filled": {"eV": 0.96, "share_near_the_defect": 0.68}, "lowest_empty": {"eV": 4.24, "share_near_the_defect": 0.0}}}, "over_the_lowest_form_eV": {"r²SCAN": 0.58}}, {"form": "H", "emptiest_Hf_site_before_it_was_emptied": {"height_A": 3.36, "neighbours_A": {"O": [2.04, 2.1, 2.13, 2.14, 2.15, 2.23, 2.23]}, "next_atom_beyond_those_A": 3.29, "Voronoi_volume_A3": 9.3}, "nearest_atom_to_that_site_now_A": 1.93, "levels": {"r²SCAN": {"highest_filled": {"eV": 1.19, "share_near_the_defect": 0.68}, "lowest_empty": {"eV": 4.24, "share_near_the_defect": 0.0}}}, "over_the_lowest_form_eV": {"r²SCAN": 0.7}}], "main_hops": [{"hop": 1, "between_forms": ["C", "F"], "atoms_that_move_A": [["Hf", 0.59]], "Hf_at_the_top": {"height_A": 0.09, "neighbours_A": {"O": [2.02, 2.06, 2.1, 2.11, 2.22, 2.31]}, "next_atom_beyond_those_A": 2.64, "Voronoi_volume_A3": 9.6, "Bader_charge_e": 2.74}, "levels": {"r²SCAN": {"highest_filled": {"eV": 1.15, "share_near_the_defect": 0.74}, "lowest_empty": {"eV": 4.37, "share_near_the_defect": 0.0}}}, "top_over_its_two_ends_eV": {"r²SCAN": [0.18, 0.08]}, "top_over_the_lowest_form_eV": {"r²SCAN": 0.64}}, {"hop": 2, "between_forms": ["D", "F"], "atoms_that_move_A": [["Hf", 0.73]], "Hf_at_the_top": {"height_A": 0.31, "neighbours_A": {"O": [1.97, 2.0, 2.04, 2.12, 2.16]}, "next_atom_beyond_those_A": 2.56, "Voronoi_volume_A3": 10.1, "Bader_charge_e": 2.69}, "levels": {"r²SCAN": {"highest_filled": {"eV": 0.93, "share_near_the_defect": 0.63}, "lowest_empty": {"eV": 4.37, "share_near_the_defect": 0.0}}}, "top": "A saddle that converged only to 0.23 eV/Å.", "top_over_its_two_ends_eV": {"r²SCAN": [1.21, 1.13]}, "top_over_the_lowest_form_eV": {"r²SCAN": 1.68}}, {"hop": 3, "between_forms": ["D", "A"], "atoms_that_move_A": [["Hf", 3.15]], "Hf_at_the_top": {"height_A": 0.52, "neighbours_A": {"O": [1.99, 2.01, 2.02, 2.04, 2.24]}, "next_atom_beyond_those_A": 2.92, "Voronoi_volume_A3": 10.8, "Bader_charge_e": 2.67}, "levels": {"r²SCAN": {"highest_filled": {"eV": 0.87, "share_near_the_defect": 0.24}, "lowest_empty": {"eV": 4.38, "share_near_the_defect": 0.0}}}, "top_over_its_two_ends_eV": {"r²SCAN": [1.4, 1.87]}, "top_over_the_lowest_form_eV": {"r²SCAN": 1.87}}, {"hop": 4, "between_forms": ["A", "C"], "atoms_that_move_A": [["Hf", 3.85]], "Hf_at_the_top": {"height_A": 0.78, "neighbours_A": {"O": [1.95, 2.02, 2.07, 2.1, 2.3]}, "next_atom_beyond_those_A": 2.69, "Voronoi_volume_A3": 10.6, "Bader_charge_e": 2.68}, "levels": {"r²SCAN": {"highest_filled": {"eV": 1.15, "share_near_the_defect": 0.76}, "lowest_empty": {"eV": 4.34, "share_near_the_defect": 0.0}}, "HSE06": {"highest_filled": {"eV": 1.24, "share_near_the_defect": 0.74}, "lowest_empty": {"eV": 5.43, "share_near_the_defect": 0.0}}}, "top_over_its_two_ends_eV": {"r²SCAN": [2.66, 2.21]}, "top_over_the_lowest_form_eV": {"r²SCAN": 2.66}}], "lowest_route_along_[010]": {"hops_in_a_repeat": 8, "repeat_A": {"[010]": 10.36, "[-101]": 7.94}, "highest_hop": 4, "migration_barrier_eV": {"r²SCAN": 2.66, "HSE06": 2.71, "DD-PBE0": 2.7, "PBEsol": 2.52}}, "lowest_route_along_[-101]": {"hops_in_a_repeat": 8, "repeat_A": {"[010]": 10.36, "[-101]": 7.94}, "highest_hop": 4, "migration_barrier_eV": {"r²SCAN": 2.66, "HSE06": 2.71, "DD-PBE0": 2.7, "PBEsol": 2.52}}}], "result": {"in the perfect crystal": {"migration_barrier_eV": {"r²SCAN": 2.22, "HSE06": 2.23, "DD-PBE0": 2.22, "PBEsol": 2.15}}, "along [010]": {"migration_barrier_eV": {"r²SCAN": 2.66, "HSE06": 2.71, "DD-PBE0": 2.7, "PBEsol": 2.52}}, "along [-101]": {"migration_barrier_eV": {"r²SCAN": 2.66, "HSE06": 2.71, "DD-PBE0": 2.7, "PBEsol": 2.52}}, "easiest_direction_less_the_perfect_crystal_eV": {"r²SCAN": 0.45, "HSE06": 0.48, "DD-PBE0": 0.47, "PBEsol": 0.37}, "agreement": "The methods agree on the sign. In r²SCAN, HSE06, DD-PBE0 and PBEsol the migration barrier is higher along the boundary. They span 0.11 eV, or 23% of the largest. A charged cell gives no segregation energy, so this doesn't say whether the boundary carries more or less than the crystal. A barrier can be higher only because the defect is bound.", "log10_rates": {"about": "The common logarithm of (kT/h) exp(−E/kT), per second, with that migration barrier as E. The prefactor is assumed, and entropies and correlation are left out, so it may be off by a few powers of ten. It's for a defect that is already there.", "at_400_C": {"easiest direction": {"r²SCAN": -6.8, "HSE06": -7.1, "DD-PBE0": -7.1, "PBEsol": -5.7, "spread": 1.4}, "perfect crystal": {"r²SCAN": -3.5, "HSE06": -3.5, "DD-PBE0": -3.5, "PBEsol": -2.9, "spread": 0.6}}, "at_1000_C": {"easiest direction": {"r²SCAN": 2.9, "HSE06": 2.7, "DD-PBE0": 2.7, "PBEsol": 3.4, "spread": 0.7}, "perfect crystal": {"r²SCAN": 4.6, "HSE06": 4.6, "DD-PBE0": 4.6, "PBEsol": 4.9, "spread": 0.3}}}}, "structures": {"of": "the Hf vacancy, at the boundary, relaxed in r²SCAN", "cell_A": [[5.1817, 7.9432, 0.0], [-5.1817, 7.9432, 0.0], [0.0, 0.0, 33.8204]], "boundary_at_z_A": 16.91, "symbols": "O O O O O O O O O O O O O O O O O O O O O O O O Hf Hf Hf Hf Hf Hf Hf Hf Hf Hf Hf Hf O O O O O O O O O O O O O O O O O O O O O O O O O O O O O O O O O O O O O O O O O O O O O O O O O O O O O O O O O O O O O O O O O O O O O O O O O O O O O O O O O O O O O O O O O O O O O O O O O O O O O O O O O O O O O O O O O O O O O O O O O O O O O O O O O O O O O O O O Hf Hf Hf Hf Hf Hf Hf Hf Hf Hf Hf Hf Hf Hf Hf Hf Hf Hf Hf Hf Hf Hf Hf Hf Hf Hf Hf Hf Hf Hf Hf Hf Hf Hf Hf Hf Hf Hf Hf Hf Hf Hf Hf Hf Hf Hf Hf Hf Hf Hf Hf Hf Hf Hf Hf Hf Hf Hf Hf Hf Hf Hf Hf Hf Hf Hf Hf", "lowest_form_A": [[1.34, 6.0, 0.19], [4.13, 1.2, 0.31], [3.58, 6.89, 1.5], [1.24, 3.82, 1.57], [3.8, 3.7, 1.83], [1.56, 0.46, 1.91], [1.56, 4.44, 31.91], [3.8, 7.67, 31.99], [1.24, 7.79, 32.25], [3.58, 2.91, 32.32], [4.13, 5.17, 33.51], [1.34, 2.02, 33.63], [1.34, 13.94, 0.19], [4.13, 9.14, 0.31], [3.58, 14.83, 1.5], [1.24, 11.76, 1.57], [3.8, 11.64, 1.83], [1.56, 8.41, 1.91], [1.56, 12.38, 31.91], [3.8, 15.61, 31.99], [1.24, 15.74, 32.25], [3.58, 10.86, 32.32], [4.13, 13.11, 33.51], [1.34, 9.97, 33.63], [2.46, 0.02, 0.13], [4.99, 5.44, 1.63], [0.19, 2.0, 1.74], [0.19, 5.97, 32.08], [4.99, 1.47, 32.19], [2.46, 3.99, 33.69], [2.46, 7.96, 0.13], [4.99, 13.39, 1.63], [0.19, 9.94, 1.74], [0.19, 13.91, 32.08], [4.99, 9.41, 32.19], [2.46, 11.93, 33.69], [4.17, 1.02, 3.11], [1.27, 5.88, 3.13], [3.93, 5.66, 3.64], [0.96, 2.58, 3.67], [3.54, 3.03, 4.79], [1.32, 7.92, 4.81], [3.85, 7.72, 5.3], [1.69, 4.71, 5.34], [4.27, 5.04, 6.47], [1.27, 2.04, 6.49], [3.93, 1.83, 6.99], [0.89, 6.78, 7.03], [3.52, 7.09, 8.14], [1.33, 4.12, 8.14], [3.85, 3.88, 8.68], [1.7, 0.88, 8.71], [4.26, 1.23, 9.83], [1.28, 6.15, 9.87], [3.94, 5.93, 10.34], [0.92, 2.95, 10.34], [3.59, 3.34, 11.52], [1.3, 0.18, 11.53], [3.86, 0.09, 12.04], [1.67, 4.99, 12.12], [4.18, 5.36, 13.25], [1.44, 2.32, 12.92], [3.98, 2.08, 13.73], [0.9, 7.07, 13.79], [3.55, 7.43, 15.0], [1.49, 4.55, 15.21], [3.94, 4.08, 15.32], [1.75, 1.44, 15.22], [0.99, 6.98, 16.66], [3.93, 2.02, 16.73], [3.89, 5.81, 17.11], [1.38, 2.36, 17.51], [1.59, 4.99, 18.37], [3.86, 0.13, 18.43], [1.3, 0.2, 18.89], [3.63, 3.5, 18.85], [0.95, 2.98, 20.12], [3.93, 6.01, 20.12], [1.29, 6.22, 20.59], [4.21, 1.35, 20.61], [1.68, 0.95, 21.75], [3.84, 3.97, 21.79], [1.32, 4.2, 22.31], [3.5, 7.18, 22.32], [0.88, 6.88, 23.44], [3.92, 1.93, 23.47], [1.26, 2.14, 23.97], [4.29, 5.12, 24.01], [1.72, 4.85, 25.11], [3.85, 7.82, 25.15], [1.33, 0.1, 25.65], [3.48, 3.07, 25.68], [0.87, 2.8, 26.79], [3.92, 5.78, 26.84], [1.26, 5.99, 27.33], [4.28, 1.04, 27.35], [1.69, 0.73, 28.47], [3.84, 3.73, 28.51], [1.31, 3.94, 29.0], [3.53, 6.98, 29.03], [0.95, 6.55, 30.14], [3.93, 1.68, 30.17], [1.27, 1.9, 30.68], [4.18, 4.98, 30.7], [4.17, 8.96, 3.11], [1.27, 13.82, 3.13], [3.93, 13.6, 3.64], [0.96, 10.52, 3.67], [3.55, 10.97, 4.78], [1.32, 15.86, 4.81], [3.85, 15.66, 5.3], [1.69, 12.65, 5.34], [4.26, 13.0, 6.47], [1.27, 9.98, 6.49], [3.92, 9.78, 6.98], [0.89, 14.72, 7.02], [3.51, 15.04, 8.14], [1.32, 12.03, 8.15], [3.85, 11.84, 8.66], [1.7, 8.82, 8.71], [4.26, 9.17, 9.83], [1.29, 14.07, 9.84], [3.94, 13.92, 10.36], [0.94, 10.86, 10.38], [3.64, 11.33, 11.49], [1.36, 8.23, 11.55], [3.87, 7.92, 12.02], [1.68, 12.88, 12.09], [4.19, 13.4, 13.24], [1.26, 10.29, 13.22], [3.85, 9.98, 13.53], [0.94, 14.92, 13.79], [3.48, 15.41, 15.22], [1.33, 12.25, 15.08], [3.83, 12.08, 15.26], [1.73, 9.15, 15.37], [0.92, 14.92, 16.61], [3.71, 9.91, 16.99], [4.16, 13.49, 17.22], [1.06, 10.74, 17.25], [1.69, 13.01, 18.38], [3.92, 8.0, 18.52], [1.35, 8.29, 18.87], [3.66, 11.43, 18.96], [0.95, 10.94, 20.08], [3.94, 14.0, 20.12], [1.28, 14.15, 20.64], [4.22, 9.27, 20.65], [1.68, 8.9, 21.75], [3.85, 11.93, 21.8], [1.32, 12.12, 22.31], [3.51, 15.13, 22.32], [0.88, 14.82, 23.44], [3.92, 9.87, 23.48], [1.26, 10.08, 23.97], [4.28, 13.07, 24.01], [1.72, 12.79, 25.11], [3.85, 15.76, 25.15], [1.33, 8.04, 25.65], [3.48, 11.02, 25.68], [0.87, 10.74, 26.79], [3.92, 13.72, 26.84], [1.26, 13.93, 27.33], [4.28, 8.98, 27.35], [1.69, 8.67, 28.47], [3.84, 11.67, 28.51], [1.31, 11.88, 29.0], [3.53, 14.92, 29.03], [0.95, 14.5, 30.14], [3.93, 9.62, 30.17], [1.27, 9.84, 30.68], [4.18, 12.92, 30.7], [2.81, 7.47, 3.38], [2.38, 4.04, 3.47], [4.96, 1.59, 5.05], [0.22, 6.09, 5.16], [2.82, 3.64, 6.75], [2.38, 0.21, 6.86], [4.98, 5.69, 8.43], [0.22, 2.27, 8.53], [2.83, 7.74, 10.12], [2.39, 4.32, 10.26], [4.96, 1.89, 11.81], [0.22, 6.41, 11.96], [2.68, 3.86, 13.57], [2.38, 0.5, 13.64], [4.97, 5.93, 15.17], [2.74, 8.02, 16.75], [2.61, 3.89, 16.92], [0.19, 6.48, 18.5], [4.99, 1.96, 18.61], [2.39, 4.39, 20.19], [2.8, 7.83, 20.34], [0.22, 2.36, 21.92], [4.97, 5.78, 22.02], [2.37, 0.3, 23.6], [2.8, 3.74, 23.71], [0.21, 6.2, 25.3], [4.96, 1.7, 25.4], [2.37, 4.16, 26.98], [2.81, 7.59, 27.09], [0.21, 2.11, 28.67], [4.96, 5.55, 28.78], [2.38, 0.06, 30.36], [2.81, 3.49, 30.45], [2.81, 15.41, 3.38], [2.38, 11.98, 3.47], [4.96, 9.53, 5.05], [0.22, 14.04, 5.16], [2.82, 11.59, 6.74], [2.38, 8.15, 6.85], [4.98, 13.65, 8.44], [0.23, 10.2, 8.54], [2.8, 15.69, 10.13], [2.4, 12.26, 10.24], [5.0, 9.79, 11.82], [0.21, 14.27, 11.94], [2.89, 11.81, 13.48], [2.42, 8.46, 13.53], [4.95, 13.85, 15.24], [0.23, 10.5, 15.26], [2.38, 16.39, 16.8], [2.86, 11.8, 17.01], [0.18, 14.34, 18.48], [4.97, 9.85, 18.66], [2.39, 12.36, 20.22], [2.8, 15.77, 20.32], [0.21, 10.3, 21.9], [4.98, 13.73, 22.02], [2.37, 8.25, 23.61], [2.8, 11.69, 23.71], [0.22, 14.15, 25.3], [4.96, 9.64, 25.4], [2.37, 12.1, 26.98], [2.81, 15.54, 27.09], [0.21, 10.05, 28.67], [4.96, 13.49, 28.78], [2.38, 8.0, 30.36], [2.81, 11.43, 30.45]], "top_of_the_easiest_route_A": [[1.34, 6.0, 0.19], [4.13, 1.2, 0.31], [3.58, 6.89, 1.5], [1.24, 3.82, 1.57], [3.8, 3.7, 1.83], [1.56, 0.46, 1.91], [1.56, 4.44, 31.91], [3.8, 7.67, 31.99], [1.24, 7.79, 32.25], [3.58, 2.91, 32.32], [4.13, 5.17, 33.51], [1.34, 2.02, 33.63], [1.34, 13.94, 0.19], [4.13, 9.14, 0.31], [3.58, 14.83, 1.5], [1.24, 11.76, 1.57], [3.8, 11.64, 1.83], [1.56, 8.41, 1.91], [1.56, 12.38, 31.91], [3.8, 15.61, 31.99], [1.24, 15.74, 32.25], [3.58, 10.86, 32.32], [4.13, 13.11, 33.51], [1.34, 9.97, 33.63], [2.46, 0.02, 0.13], [4.99, 5.44, 1.63], [0.19, 2.0, 1.74], [0.19, 5.97, 32.08], [4.99, 1.47, 32.19], [2.46, 3.99, 33.69], [2.46, 7.96, 0.13], [4.99, 13.39, 1.63], [0.19, 9.94, 1.74], [0.19, 13.91, 32.08], [4.99, 9.41, 32.19], [2.46, 11.93, 33.69], [4.18, 1.01, 3.11], [1.27, 5.87, 3.14], [3.93, 5.65, 3.64], [0.96, 2.57, 3.67], [3.54, 3.0, 4.79], [1.32, 7.9, 4.81], [3.85, 7.7, 5.3], [1.7, 4.7, 5.34], [4.28, 5.01, 6.47], [1.27, 2.01, 6.49], [3.93, 1.8, 6.99], [0.88, 6.76, 7.03], [3.51, 7.04, 8.13], [1.33, 4.08, 8.15], [3.85, 3.84, 8.67], [1.71, 0.86, 8.72], [4.27, 1.15, 9.83], [1.28, 6.11, 9.86], [3.95, 5.88, 10.33], [0.9, 2.93, 10.36], [3.55, 3.24, 11.52], [1.3, 0.14, 11.54], [3.83, 0.01, 12.02], [1.72, 5.0, 12.12], [4.27, 5.2, 13.18], [1.44, 2.29, 12.95], [3.95, 1.95, 13.76], [0.81, 7.14, 13.78], [3.63, 7.23, 14.74], [1.54, 4.57, 15.21], [3.98, 3.91, 15.23], [1.35, 1.23, 15.26], [0.78, 7.12, 16.59], [3.95, 1.96, 16.7], [4.14, 5.48, 17.09], [1.55, 2.35, 17.58], [1.65, 5.07, 18.32], [3.82, 0.15, 18.46], [1.29, 0.22, 18.87], [3.62, 3.49, 18.89], [0.93, 3.1, 20.15], [3.9, 6.14, 20.04], [1.32, 6.26, 20.62], [4.2, 1.38, 20.64], [1.68, 1.0, 21.74], [3.83, 4.06, 21.77], [1.3, 4.22, 22.34], [3.48, 7.22, 22.3], [0.86, 6.93, 23.42], [3.91, 1.98, 23.46], [1.25, 2.17, 23.97], [4.28, 5.16, 24.0], [1.71, 4.88, 25.11], [3.84, 7.85, 25.15], [1.32, 0.12, 25.66], [3.48, 3.11, 25.68], [0.87, 2.82, 26.79], [3.92, 5.8, 26.83], [1.26, 6.01, 27.33], [4.27, 1.06, 27.34], [1.69, 0.74, 28.48], [3.84, 3.74, 28.51], [1.31, 3.95, 29.01], [3.53, 6.99, 29.03], [0.95, 6.56, 30.14], [3.92, 1.69, 30.17], [1.27, 1.9, 30.68], [4.17, 4.99, 30.7], [4.18, 8.95, 3.11], [1.27, 13.81, 3.14], [3.93, 13.6, 3.64], [0.96, 10.52, 3.67], [3.54, 10.95, 4.78], [1.32, 15.85, 4.81], [3.85, 15.64, 5.3], [1.7, 12.64, 5.34], [4.27, 12.96, 6.47], [1.27, 9.95, 6.49], [3.93, 9.75, 6.98], [0.89, 14.69, 7.03], [3.5, 14.99, 8.14], [1.33, 11.99, 8.16], [3.86, 11.79, 8.66], [1.72, 8.8, 8.7], [4.28, 9.1, 9.81], [1.29, 14.02, 9.86], [3.94, 13.85, 10.35], [0.91, 10.82, 10.4], [3.6, 11.2, 11.49], [1.35, 8.19, 11.52], [3.86, 7.87, 12.0], [1.71, 12.8, 12.08], [4.24, 13.31, 13.17], [1.25, 10.19, 13.27], [3.94, 9.9, 13.61], [1.02, 14.76, 13.76], [3.38, 15.42, 15.25], [1.34, 12.15, 15.1], [3.77, 12.21, 15.23], [2.18, 9.23, 15.42], [0.6, 15.14, 16.55], [4.26, 10.42, 16.87], [4.11, 13.5, 17.25], [1.1, 10.7, 17.25], [1.68, 13.13, 18.35], [3.91, 8.2, 18.18], [1.23, 8.37, 19.05], [3.52, 11.36, 18.99], [0.89, 11.04, 20.08], [3.93, 14.0, 20.13], [1.25, 14.21, 20.64], [4.29, 9.25, 20.6], [1.71, 8.99, 21.75], [3.83, 11.94, 21.79], [1.31, 12.18, 22.31], [3.5, 15.15, 22.32], [0.86, 14.87, 23.44], [3.92, 9.9, 23.47], [1.25, 10.12, 23.97], [4.27, 13.1, 24.0], [1.71, 12.82, 25.11], [3.84, 15.8, 25.14], [1.32, 8.07, 25.65], [3.48, 11.04, 25.68], [0.87, 10.76, 26.79], [3.92, 13.74, 26.83], [1.26, 13.95, 27.33], [4.27, 9.0, 27.35], [1.69, 8.68, 28.47], [3.84, 11.69, 28.51], [1.31, 11.89, 29.01], [3.53, 14.94, 29.03], [0.95, 14.5, 30.14], [3.92, 9.63, 30.17], [1.27, 9.85, 30.68], [4.17, 12.93, 30.7], [2.81, 7.46, 3.38], [2.38, 4.03, 3.47], [4.96, 1.57, 5.05], [0.22, 6.07, 5.16], [2.82, 3.62, 6.75], [2.38, 0.18, 6.86], [4.98, 5.64, 8.43], [0.23, 2.24, 8.53], [2.83, 7.7, 10.1], [2.39, 4.28, 10.25], [4.94, 1.81, 11.84], [0.2, 6.36, 11.93], [2.7, 3.81, 13.54], [2.32, 0.46, 13.69], [5.01, 5.73, 15.11], [4.04, 8.64, 16.13], [2.71, 3.93, 16.91], [0.25, 6.58, 18.37], [5.0, 1.96, 18.62], [2.41, 4.47, 20.16], [2.74, 7.93, 20.29], [0.22, 2.39, 21.96], [4.95, 5.86, 22.02], [2.38, 0.34, 23.59], [2.8, 3.79, 23.71], [0.2, 6.23, 25.28], [4.96, 1.73, 25.39], [2.36, 4.18, 26.98], [2.8, 7.61, 27.08], [0.21, 2.12, 28.67], [4.96, 5.56, 28.78], [2.38, 0.07, 30.36], [2.81, 3.5, 30.45], [2.81, 15.4, 3.38], [2.38, 11.97, 3.47], [4.97, 9.52, 5.04], [0.22, 14.02, 5.16], [2.82, 11.56, 6.74], [2.38, 8.12, 6.84], [4.98, 13.61, 8.44], [0.22, 10.16, 8.55], [2.8, 15.64, 10.13], [2.4, 12.19, 10.24], [5.02, 9.73, 11.81], [0.24, 14.2, 11.91], [2.91, 11.75, 13.48], [2.42, 8.36, 13.49], [4.97, 13.91, 15.26], [0.34, 10.33, 15.32], [2.35, 16.42, 16.85], [2.84, 11.92, 17.01], [0.11, 14.37, 18.47], [5.06, 9.99, 18.74], [2.37, 12.42, 20.24], [2.81, 15.78, 20.31], [0.19, 10.35, 21.89], [4.98, 13.76, 21.99], [2.36, 8.28, 23.6], [2.79, 11.72, 23.71], [0.21, 14.18, 25.3], [4.96, 9.66, 25.4], [2.37, 12.12, 26.98], [2.81, 15.56, 27.08], [0.21, 10.06, 28.67], [4.96, 13.5, 28.78], [2.38, 8.01, 30.36], [2.81, 11.44, 30.45]]}, "run_times": ["search for forms and paths on the learned potential PET-MAD (239 atoms): 6,020 s on 16 vCPUs (Intel Xeon).", "r²SCAN relaxations of forms, paths and saddles in the DFT code, 24 runs (239 atoms): 14 to 188 s each on one H100.", "search for forms and paths on the learned potential PET-MAD, 9 runs (239 atoms): 3 to 7,887 s each on 8 vCPUs (AMD EPYC, Intel Xeon).", "r²SCAN single point, with a search for lower electronic states, in the DFT code, 24 runs (239 to 240 atoms): 25 to 40 s each on one H100.", "HSE06 stresses of the perfect crystal, for its lattice, in the DFT code (12 atoms): 42 s on 16 vCPUs (AMD EPYC).", "HSE06 single point, with a search for lower electronic states, in the DFT code, 6 runs (239 to 240 atoms): 78 to 87 s each on one H100.", "r²SCAN electronic permittivity of the perfect crystal (12 atoms): 29 s on 16 vCPUs (AMD EPYC).", "DD-PBE0 stresses of the perfect crystal, for its lattice, in the DFT code (12 atoms): 34 s on 16 vCPUs (AMD EPYC).", "DD-PBE0 single point, with a search for lower electronic states, in the DFT code, 5 runs (239 atoms): 93 to 102 s each on one H100.", "PBEsol stresses of the perfect crystal, for its lattice, in the DFT code (12 atoms): 10 s on 16 vCPUs (AMD EPYC).", "PBEsol single point, with a search for lower electronic states, in the DFT code, 6 runs (239 to 240 atoms): 17 to 21 s each on one H100.", "DD-PBE0 single point, with a search for lower electronic states, in the DFT code, 2 runs (240 atoms): 86 to 99 s each on one H200.", "r²SCAN band edges of the perfect crystal (12 atoms): 5 s on 16 vCPUs (AMD EPYC).", "HSE06 band edges of the perfect crystal (12 atoms): 14 s on 16 vCPUs (AMD EPYC).", "DD-PBE0 band edges of the perfect crystal (12 atoms): 16 s on 16 vCPUs (AMD EPYC).", "PBEsol band edges of the perfect crystal (12 atoms): 4 s on 16 vCPUs (AMD EPYC).", "r²SCAN relaxations of forms, paths and saddles in the DFT code, 17 runs (239 atoms): 137 to 2,937 s each on 16 vCPUs (AMD EPYC 9755, Intel Xeon 6975P-C, Intel Xeon Platinum 8259CL, Intel Xeon Platinum 8488C).", "HSE06 single point, with a search for lower electronic states, in the DFT code (240 atoms): 86 s on one H200.", "PBEsol single point, with a search for lower electronic states, in the DFT code (240 atoms): 21 s on one H200."]}